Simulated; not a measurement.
{"formula": "Fe3CrV2(PO4)6", "space_group": "P1", "property": "band gap", "method": {"name": "HSE06, without phonons or spin–orbit coupling", "program": "dft", "known_error": "In our tests on 44 magnetic insulators of 3d metals, HSE06 missed the measured gap, mostly an edge of absorption, by 0.7 eV on average, and was usually too wide."}, "notes": ["The least direct gap is taken within one spin.", "Excitations within a partly filled d shell can absorb light far below this gap.", "Coordinates of k are in the reciprocal axes of the conventional cell.", "The remaining notes are on the crystal's structure and ground state.", "r²SCAN+U can choose the wrong magnetic order, or give one to a crystal that really has none.", "With a U, an order of the d orbitals can distort a crystal far more than it really does."], "caution": "The crystal's structure or ground state is in some doubt; see the notes after the results.", "values": {"band_gap_eV": 3.1, "gap_type": "between opposite spins", "valence_top_at": "zone-boundary point k = (0, 0.5, 0.5)", "conduction_bottom_at": "zone-boundary point k = (0, 0.5, 0.5)", "least_direct_gap_eV": 3.24, "least_direct_gap_at": "zone-boundary point k = (0, 0.5, 0.5)", "sizes_of_the_largest_moments_within_atomic_spheres_μB": {"Fe": 4.02, "Cr": 2.39, "V": 1.6}}, "structure": {"cell": {"a": 8.299, "b": 8.301, "c": 8.377, "alpha": 61.71, "beta": 61.73, "gamma": 62.06}, "sites": [["Fe", "1a", 0, 0, 0], ["Fe", "1a", 0.2102, 0.2098, 0.2035], ["Fe", "1a", 0.5009, 0.5003, 0.5001], ["Cr", "1a", 0.714, 0.7139, 0.7094], ["V", "1a", 0.3549, 0.354, 0.352], ["V", "1a", 0.8572, 0.8558, 0.852], ["P", "1a", 0.1051, 0.8047, 0.3988], ["P", "1a", 0.309, 0.6043, 0.8978], ["P", "1a", 0.4044, 0.1043, 0.8037], ["P", "1a", 0.6056, 0.9025, 0.3084], ["P", "1a", 0.8066, 0.4024, 0.1011], ["P", "1a", 0.9011, 0.3105, 0.6017], ["O", "1a", 0.0316, 0.8473, 0.2448], ["O", "1a", 0.1037, 0.7599, 0.9115], ["O", "1a", 0.1064, 0.2944, 0.4481], ["O", "1a", 0.1775, 0.9617, 0.3569], ["O", "1a", 0.249, 0.0286, 0.8486], ["O", "1a", 0.2598, 0.6012, 0.4132], ["O", "1a", 0.2912, 0.4508, 0.1009], ["O", "1a", 0.3479, 0.5302, 0.7453], ["O", "1a", 0.3653, 0.1737, 0.9596], ["O", "1a", 0.4186, 0.2589, 0.6026], ["O", "1a", 0.4514, 0.1081, 0.2906], ["O", "1a", 0.4652, 0.6778, 0.8539], ["O", "1a", 0.5285, 0.749, 0.3499], ["O", "1a", 0.6036, 0.4153, 0.2559], ["O", "1a", 0.6099, 0.9493, 0.7874], ["O", "1a", 0.6756, 0.8608, 0.4644], ["O", "1a", 0.7496, 0.3498, 0.5251], ["O", "1a", 0.7604, 0.9163, 0.1058], ["O", "1a", 0.7921, 0.6075, 0.9456], ["O", "1a", 0.8505, 0.2488, 0.0257], ["O", "1a", 0.8569, 0.4662, 0.674], ["O", "1a", 0.9134, 0.1059, 0.7575], ["O", "1a", 0.9507, 0.7888, 0.602], ["O", "1a", 0.9623, 0.362, 0.1725]], "relaxed_in": "r²SCAN+U (U = 2.5 eV on Fe, 1 eV on Cr and 1 eV on V)", "starting_structure": "a calculated one from the Materials Project"}, "ground_state": {"method": "r²SCAN+U", "program": "dft", "energy_above_hull_meV_per_atom": 39, "band_gap_eV": 1.49, "magnetic_order": "ferrimagnetic"}, "notes_on_the_results": {"notes": ["The valence top is in the minority spin, and the conduction bottom in the other.", "The remaining notes are on the crystal's structure and ground state.", "The crystal's structure is within 0.1 Å of space group R3.", "The crystal's relaxation began in space group R3 with 36 atoms in the primitive cell, and didn't keep that symmetry."]}, "run_times": {"this_property": ["HSE06 single point with band energies (36 atoms, 3×3×3 k-mesh, bands at 7 k-points, spin-polarised): 3.0 min on 32 vCPUs (AMD EPYC)."]}}